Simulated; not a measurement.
{"formula": "Li4Fe3GaO8", "space_group": "R-3m", "property": "effective masses", "method": {"name": "r²SCAN+U without spin–orbit coupling or phonons, as the bare bands' conductivity masses, averaged over each edge's carriers at 300 K", "program": "The DFT code and BoltzTraP2 26.3.1"}, "notes": ["A carrier's mass is the harmonic mean over directions.", "The distance to the next band is the least at one k-point, among the states within 0.1 eV of the edge.", "The moments are held in their order, which a real crystal may have lost at 300 K. Another order, even of nearly the same energy, can halve or double a heavy mass.", "Values are capped at 50 mₑ. A heavier mass is only rough, and the interpolation's noise can make it far too light.", "The calculated cell is nearly 8 copies of a smaller one. That folds the bands, so the next band can be the same one, brought from another wavevector.", "These masses can depend strongly on the U, and with the same U two codes differed by a quarter in one of our tests. Real carriers in such a crystal may hop as small polarons, which are left out.", "The remaining notes are on the crystal's structure and ground state.", "In our tests on oxides, the gap in r²SCAN with a U missed measured ones by 0.5 eV on average, and was about as often too wide as too narrow.", "r²SCAN+U can choose the wrong magnetic order, or give one to a crystal that really has none."], "caution": "Some of these results are doubtful; see the notes after them.", "values": {"electron_mass_mₑ": 3.2, "electron_masses_by_direction_mₑ": {"in the ab plane": 2.1, "along c": "over 50"}, "electron_density_of_states_mass_mₑ": 7.6, "effective_density_of_conduction_states_at_300_K_per_cm3": 5.2e+20, "distance_to_the_next_conduction_band_of_its_spin_eV": 0.0, "hole_mass_mₑ": 3.4, "hole_masses_by_direction_mₑ": {"in the ab plane": 2.3, "along c": "over 50"}, "hole_density_of_states_mass_mₑ": 7.2, "effective_density_of_valence_states_at_300_K_per_cm3": 4.9e+20, "distance_to_the_next_valence_band_of_its_spin_eV": 0.0}, "structure": {"cell": {"a": 5.891, "c": 14.477}, "sites": [["Li", "3a", 0, 0, 0], ["Li", "9e", 0.5, 0, 0], ["Fe", "9d", 0.5, 0, 0.5], ["Ga", "3b", 0, 0, 0.5], ["O", "6c", 0, 0, 0.2437], ["O", "18h", 0.1643, 0.8357, 0.576]], "relaxed_in": "r²SCAN+U (U = 2.5 eV on Fe)", "starting_structure": "a calculated one, made by putting other elements into a structure from the Materials Project or the Crystallography Open Database and relaxing it with the learned potential PET-OMat"}, "ground_state": {"method": "r²SCAN+U", "program": "dft", "energy_above_hull_meV_per_atom": 35, "magnetic_order": "antiferromagnetic"}, "notes_on_the_results": {"notes": ["Electrons: 2.14 mₑ in the ab plane and 4900 along c, with a harmonic mean of 3.21. Their density-of-states mass, with all bands and valleys, is 7.56 mₑ. Two bands of one spin meet at the edge, to within 5 meV.", "Holes: 2.31 mₑ in the ab plane and 200 along c, with a harmonic mean of 3.45. Their density-of-states mass, with all bands and valleys, is 7.23 mₑ. Two bands of one spin meet at the edge, to within 5 meV."], "on_the_method": {"known_error": "We have no test on magnets or on bands as narrow as its electrons' and holes', whose masses depend strongly on the functional and the U, and whose real carriers often hop as small polarons."}}, "run_times": {"this_property": ["r²SCAN+U single point with band energies, 5 runs (32 atoms, 200 k-points, spin-polarised): from 22 s (bands at 28 k-points) to 2.8 min (bands at 320 k-points) on 16 vCPUs, summing to 7.4 min.", "BoltzTraP2, band interpolation and Boltzmann transport (32 atoms, 16 bands, 394 irreducible k-points): 6 s on 4 vCPUs (AMD EPYC).", "Together these used 2.0 vCPU-hours."]}}